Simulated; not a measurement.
{"property": "segregation of a dopant, solute or vacancy to a planar fault", "host": "Cu", "host_structure": "fcc", "fault": "extrinsic stacking fault on (1 1 1)", "guest": "Pt on a site of Cu", "series": ["Guests on sites of Cu at the extrinsic stacking fault on (1 1 1) in fcc Cu"], "definition": "A segregation energy is that of the cell with the guest at a site, less that with it at the reference, 12.4 Å from the fault's middle. A negative one means that the fault binds the guest.", "method": "r²SCAN, with plane waves and PAW, in a fixed periodic cell of 156 sites, in which the faults lie 27 Å apart and the guest 8.8 Å from its images. The learned potential PET-MAD, which knows no charge, relaxed 15 starts, with the guest or its neighbours pushed off each site. r²SCAN relaxed every atom, from each ideal site, keeping each start's symmetry. The plane waves faded out smoothly about a cutoff of 570 eV, with Gaussian smearing of 0.2 eV, and energies are taken to zero width. It was relaxed on 4×4×1 k-points, and its energy is on 7×7×2. The DFT code's search for lower electronic states ran on each final structure, on the coarser mesh, and included magnetic ones. PBEsol and RPBE repeated the main sites as single points on r²SCAN's structures, at 360 and 360 eV. The structures were scaled by 0.997 for PBEsol and 1.027 for RPBE, which brings the pure host to that functional's own volume. There is no spin–orbit coupling, and no vibration or temperature. Neighbours are listed out to 3.08 Å, or to 1.22 times the nearest one's distance if that is more.", "known_errors": "No segregation energy has been checked directly. The changes that they imply in an intrinsic fault's energy missed their check against four measured alloys of Cu and Ag, with 5 to 10% of solute: all fell, as measured, but the median error was 75% (8 mJ/m²), and the three of Cu fell too far. Wider or longer cells, or denser k-meshes, moved the energies of ten substitutional solutes in nonmagnetic elemental metals by 0.005 eV (5%) on average, and at most by 0.02. Larger cells weren't tried in compounds. A search with three times the starts and no symmetry changed one of 13 cases drawn at random, none of them an interstitial, by over 0.01 eV. That was Ni in TiN, by 0.06, which can leave its site in several directions. A metal's expansion is an estimate, corrected by the finer mesh's stress and a guessed stiffness, and can differ by 0.05 Å from its relaxed structure's.", "segregation_energy_on_the_site_nearest_the_fault's_middle_eV": {"r2SCAN": 0.012, "PBEsol": 0.012, "RPBE": 0.011}, "agreement": "The methods agree on the sign. They span 0.001, or 9% of their mean size.", "lowest_site_near_the_fault": {"height_ang": -2.07, "segregation_energy_eV": {"r2SCAN": 0.001, "PBEsol": 0.001, "RPBE": 0.003}}, "sites": [{"height_ang": 0.0, "segregation_energy_eV": {"r2SCAN": 0.012, "PBEsol": 0.012, "RPBE": 0.011}, "r2SCAN": {"without_the_guest": {"stacking": "cubic", "neighbours_ang": "12 Cu at 2.529", "bader_charge_e": 0.0}, "neighbours_ang": "6 Cu at 2.569, 6 Cu at 2.579", "move_off_the_site_ang": 0.0, "bader_charge_e": -0.74, "segregation_on_the_coarser_mesh_eV": -0.023}}, {"height_ang": -2.07, "segregation_energy_eV": {"r2SCAN": 0.001, "PBEsol": 0.001, "RPBE": 0.003}, "r2SCAN": {"without_the_guest": {"stacking": "hexagonal", "neighbours_ang": "12 Cu at 2.530", "bader_charge_e": 0.0}, "neighbours_ang": "6 Cu at 2.570, 6 Cu at 2.583", "move_off_the_site_ang": 0.0, "bader_charge_e": -0.74, "segregation_on_the_coarser_mesh_eV": -0.024}}, {"height_ang": -4.14, "segregation_energy_eV": {"r2SCAN": 0.005}, "r2SCAN": {"without_the_guest": {"stacking": "cubic", "neighbours_ang": "9 Cu at 2.528, 3 Cu at 2.532", "bader_charge_e": 0.0}, "neighbours_ang": "6 Cu at 2.569, 3 Cu at 2.575, 3 Cu at 2.583", "move_off_the_site_ang": 0.01, "bader_charge_e": -0.74, "segregation_on_the_coarser_mesh_eV": -0.003}}, {"height_ang": -10.33, "segregation_energy_eV": {"r2SCAN": 0.0}, "r2SCAN": {"without_the_guest": {"stacking": "cubic", "neighbours_ang": "12 Cu at 2.528", "bader_charge_e": 0.0}, "neighbours_ang": "6 Cu at 2.569, 6 Cu at 2.579", "move_off_the_site_ang": 0.0, "bader_charge_e": -0.74, "segregation_on_the_coarser_mesh_eV": -0.001}}, {"height_ang": -12.39, "role": "the reference", "stands_at_eV": 0.0, "r2SCAN": {"without_the_guest": {"stacking": "cubic", "neighbours_ang": "12 Cu at 2.528", "bader_charge_e": 0.0}, "neighbours_ang": "6 Cu at 2.569, 6 Cu at 2.579", "move_off_the_site_ang": 0.0, "bader_charge_e": -0.74}}], "change_in_the_fault's_energy_for_each_percent_of_those_sites_mJ_per_m2": {"about": "It's an estimate for dilute guests spread at random, with no segregation. One part sums the energies on the 5 atomic planes of Cu nearest the fault, and is uncertain by about 0.7, from the reference alone. The other is from the fault's own stress, as each per cent changes the lattice by +0.141%, taken as alike along all axes.", "r2SCAN": 1.1, "its_parts": {"from_the_sites": 0.7, "from_the_lattice": 0.4}}, "relaxation_volume_at_the_reference_from_the_cell's_pressure_r2SCAN_ang3": 4.8, "clean_fault_r2SCAN": {"energy_mJ_per_m2": 52.7, "expansion_along_the_normal_ang": 0.01, "volume_for_each_site_ang3": 11.43}, "perfect_crystal_r2SCAN": {"space_group": "Fm-3m (225)", "unstrained_cell_to_which_the_indices_refer": {"a_ang": 3.576, "b_ang": 3.576, "c_ang": 3.576, "alpha": 90.0, "beta": 90.0, "gamma": 90.0}, "bulk_modulus_at_fixed_shape_and_sites_GPa": 162}, "structures_r2SCAN": {"about": "The atoms are those nearest the guest, in Å from it, with z along the fault's normal.", "cell_ang": [[7.585, -4.379, 0.0], [0.0, 8.759, 0.0], [0.0, 0.0, 26.848]], "at_a_height_of_0.0_ang": ["Pt 0.000 0.000 0.000", "Cu 1.284 2.224 0.000", "Cu 2.569 0.000 0.000", "Cu -1.284 -2.224 0.000", "Cu 1.284 -2.224 0.000", "Cu -2.569 0.000 0.000", "Cu -1.284 2.224 0.000", "Cu -1.283 -0.741 -2.112", "Cu 0.000 1.481 -2.112", "Cu -1.283 0.741 2.112", "Cu 1.283 -0.741 -2.112", "Cu 0.000 -1.481 2.112", "Cu 1.283 0.741 2.112", "Cu -2.532 -1.462 2.078", "Cu 2.532 1.462 -2.078", "Cu 2.532 -1.462 2.078", "Cu 0.000 -2.924 -2.078", "Cu 0.000 2.924 2.078", "Cu -2.532 1.462 -2.078", "Cu 0.000 0.000 -4.157", "Cu 0.000 0.000 4.157", "Cu 3.793 2.190 0.000", "Cu 0.000 4.379 0.000", "Cu 3.793 -2.190 0.000", "Cu -1.265 3.655 -2.079", "Cu -2.533 2.924 2.079", "Cu 2.533 -2.924 -2.079", "Cu 1.265 -3.655 2.079"], "at_the_reference": ["Pt 0.000 0.000 0.000", "Cu 1.285 2.225 0.000", "Cu 2.569 0.000 0.000", "Cu -1.284 -2.225 0.000", "Cu 1.284 -2.225 0.000", "Cu -2.569 0.000 0.000", "Cu -1.285 2.225 0.000", "Cu 1.285 0.742 -2.108", "Cu 0.000 -1.484 -2.108", "Cu -1.285 0.742 -2.108", "Cu -1.285 -0.742 2.109", "Cu 1.285 -0.742 2.109", "Cu 0.000 1.484 2.109", "Cu 2.529 1.460 2.075", "Cu -2.529 -1.460 -2.075", "Cu 0.000 -2.921 2.075", "Cu 2.529 -1.460 -2.075", "Cu -2.529 1.460 2.075", "Cu 0.000 2.921 -2.075", "Cu -3.793 -2.190 0.000", "Cu 0.000 4.379 0.000", "Cu 3.793 -2.190 0.000", "Cu 1.265 -3.658 -2.075", "Cu -2.535 2.924 -2.075", "Cu 2.535 -2.924 2.076", "Cu -1.265 3.658 2.076", "Cu 1.265 0.731 4.151", "Cu -1.265 -0.731 -4.151", "Cu 0.000 -1.461 4.151", "Cu 1.265 -0.731 -4.151"]}, "run_times": ["r²SCAN relaxation of the perfect crystal, in the DFT code (1 atoms): 12 s on 8 vCPUs (AMD EPYC).", "r²SCAN relaxation of a fault, with single points of it and of the perfect crystal, in the DFT code (13 atoms): 270 s on 16 vCPUs (AMD EPYC).", "a search of a guest's sites and forms on the learned potential PET-MAD (156 atoms): 53 s on 16 vCPUs (Intel Xeon).", "r²SCAN runs of the wide cell without a guest, in the DFT code, 2 runs (156 atoms): 327 to 492 s each on 16 vCPUs (Intel Xeon).", "r²SCAN relaxation and single point of a guest at one site, in the DFT code, 5 runs (156 atoms): 1,904 to 5,358 s each on 16 vCPUs (AMD EPYC, AMD EPYC 9755, Intel Xeon).", "PBEsol search for the perfect crystal's volume, in the DFT code (1 atoms): 4 s on 8 vCPUs (AMD EPYC).", "PBEsol single points on r²SCAN's structures, in the DFT code, 3 runs (156 atoms): 732 to 1,108 s each on 16 vCPUs (Intel Xeon, Intel Xeon 6975P-C).", "RPBE search for the perfect crystal's volume, in the DFT code (1 atoms): 6 s on 8 vCPUs (AMD EPYC).", "RPBE single points on r²SCAN's structures, in the DFT code, 3 runs (156 atoms): 299 to 1,230 s each on 16 vCPUs (AMD EPYC, Intel Xeon)."]}